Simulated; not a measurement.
{"formula": "TiTa4W5", "space_group": "P4/mmm", "property": "relaxed structure and formation energy", "method": {"name": "r²SCAN", "program": "dft", "known_error": "On alloys and other crystals with few anions or none in our tests, it missed measured formation enthalpies by 0.05 eV per atom and volumes by 1.5% on average. Its competing phases and elements may have used any of our builds. Put on one zero, their energies agreed within 0.13 meV per atom in nine of ten, but about one magnetic run in fifty ended in another state."}, "notes": ["A learned potential took the relaxation's first steps, and DFT finished it. No distortion of lower symmetry was looked for, except any that an order of spins or orbitals brings, so the crystal may be unstable against one.", "The values with spin–orbit coupling rest on a further run, with no atom moved. All the others leave it out.", "The hull is built from a list of measured and predicted phases of these elements, in the same method. Most of those were relaxed by a learned potential and then loosely by DFT, which in a few left the potential's cell as it was.", "In our tests the cohesive energies of 22 transition metals missed by 0.4 eV per atom on average, and a compound carries its elements' errors in proportion.", "The states at the Fermi level are averaged over about 0.1 eV.", "A label such as Ta1 counts that element's sites, in the structure's order.", "The formation energy is relative to ω-Ti (lower in r²SCAN than its usual form), bcc Ta and bcc W.", "Our list of phases has no other structure of this formula, so none was compared."], "values": {"formation_energy_eV_per_atom": -0.046, "energy_above_hull_meV_per_atom": 55, "cohesive_energy_eV_per_atom": 7.68, "band_gap_eV": 0.0, "states_at_fermi_level_per_eV_per_atom": 0.94, "unenhanced_sommerfeld_coefficient_mJ_per_K2_per_mol_of_atoms": 2.22, "density_g_per_cm3": 16.88, "volume_Å3_per_atom": 16.64, "magnetic_order": "none", "formation_energy_with_spin_orbit_eV_per_atom": -0.042, "band_gap_with_spin_orbit_eV": 0.0, "states_at_fermi_level_with_spin_orbit_per_eV_per_atom": 0.94, "dimensions_of_bonding": 3, "is_polar": false, "nearest_neighbours_Å": {"Ti–W": 2.77, "Ta–W": 2.78}, "neighbours": {"Ti": "8 W at 2.77 Å, 2 Ta at 3.17 Å and 4 Ti at 3.22 Å", "Ta1": "8 W (4 at 2.78 and 4 at 2.79 Å), 1 Ti at 3.17 Å and 5 Ta (4 at 3.22 and 1 at 3.24 Å)", "Ta2": "8 W at 2.79 Å and 6 Ta (4 at 3.22 and 2 at 3.24 Å)", "W1": "8 Ta at 2.79 Å and 6 W (4 at 3.22 and 2 at 3.24 Å)", "W2": "4 Ti at 2.77 Å, 4 Ta at 2.78 Å and 6 W (1 at 3.14 and 5 at 3.22 Å)", "W3": "8 Ta at 2.79 Å and 6 W (5 at 3.22 and 1 at 3.24 Å)"}, "lowest_mixture_of_other_formulas": [{"formula": "Ta4W5", "space_group": "P-3m1", "share_of_atoms": 0.9, "formation_energy_eV_per_atom": -0.113, "structure_is_by_analogy": true}, {"formula": "Ti", "share_of_atoms": 0.1}], "energy_above_that_mixture_meV_per_atom": 55}, "structure": {"cell": {"a": 3.218, "c": 16.069}, "sites": [["Ti", "1a", 0, 0, 0], ["Ta", "2g", 0, 0, 0.1975], ["Ta", "2g", 0, 0, 0.3993], ["W", "1d", 0.5, 0.5, 0.5], ["W", "2h", 0.5, 0.5, 0.0978], ["W", "2h", 0.5, 0.5, 0.2983]], "relaxed_in": "r²SCAN", "before_relaxation": {"source": "a calculated one from the Alexandria database", "space_group": "P4/mmm", "cell": {"a": 3.233, "c": 16.129}, "sites": [["Ti", "1a", 0, 0, 0], ["Ta", "2g", 0, 0, 0.1973], ["Ta", "2g", 0, 0, 0.3991], ["W", "1d", 0.5, 0.5, 0.5], ["W", "2h", 0.5, 0.5, 0.0973], ["W", "2h", 0.5, 0.5, 0.298]]}}, "notes_on_the_results": {"notes": ["No lower state came from starting with parallel or opposed spins."]}, "run_times": {"relaxation_and_ground_state": ["The learned potential PET-MAD, first guess at the structure, which DFT may not use (10 atoms): 12 s on 4 vCPUs (AMD EPYC).", "r²SCAN single point, 15 runs (10 atoms): from 8 s (256 k-points, light settings) to 22 s (256 k-points, spin-polarised, light settings) on 4 vCPUs (AMD EPYC), summing to 4.0 min.", "r²SCAN single point, 5 runs (20 atoms, 128 k-points, spin-polarised, light settings): 13 to 18 s each on 16 vCPUs (AMD EPYC), summing to 73 s.", "r²SCAN relaxation, 2 runs (10 atoms): 9 s (256 k-points, 5 steps) and 11 s (512 k-points, 4 steps) on 16 vCPUs (AMD EPYC).", "r²SCAN single point with band energies (10 atoms, 288 k-points, bands at 145 k-points): 11 s on 16 vCPUs (AMD EPYC).", "r²SCAN single point with density of states (10 atoms, 162 k-points, 1,296-point k-mesh for the density of states): 18 s on 4 vCPUs (AMD EPYC).", "r²SCAN+SOC single point with density of states (10 atoms, 162 k-points, 1,296-point k-mesh for the density of states): 28 s on 16 vCPUs (AMD EPYC).", "Together these used 53 vCPU-minutes."]}}